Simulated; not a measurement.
{"formula": "NbV2Al2", "space_group": "C2/m", "property": "magnetic ordering temperature, exchange couplings and magnons", "method": {"name": "r²SCAN linear response, with a classical Monte Carlo", "program": "The DFT code and UppASD 6.0.2"}, "notes": ["The spins are turned slightly, with all the electrons free to relax, and the energy is mapped on E = −Σ J e·e over pairs of unit vectors, so a positive J favours parallel spins.", "The Curie–Weiss temperature is much rougher than an ordering temperature, and can have the wrong sign where couplings compete.", "A coupling's neighbours are the number of such pairs that an atom of its first site has, on average."], "caution": "Some of these results are doubtful; see the notes after them.", "values": {"neel_temperature_K": 113, "mean_field_temperature_K": 198, "curie_weiss_temperature_K": -296, "model_keeps_the_order": true, "magnon_bandwidth_meV": 240, "fastest_magnon_speed_km_per_s": 100, "slowest_magnon_speed_km_per_s": 43, "mean_spins_with_what_they_induce_μB": {"V": 0.47}, "chief_couplings": [{"pair": "V–V", "distance_Å": 2.57, "neighbours": 2, "spins": "opposed", "J_meV": -21.0}, {"pair": "V–V", "distance_Å": 3.28, "neighbours": 1, "spins": "opposed", "J_meV": -10.4}, {"pair": "V–V", "distance_Å": 3.28, "neighbours": 2, "spins": "parallel", "J_meV": -4.9}, {"pair": "V–V", "distance_Å": 4.11, "neighbours": 1, "spins": "opposed", "J_meV": 0.32}, {"pair": "V–V", "distance_Å": 4.63, "neighbours": 2, "spins": "opposed", "J_meV": 1.6}, {"pair": "V–V", "distance_Å": 5.19, "neighbours": 4, "spins": "parallel", "J_meV": 0.8}, {"pair": "V–V", "distance_Å": 5.23, "neighbours": 2, "spins": "opposed", "J_meV": 1.3}, {"pair": "V–V", "distance_Å": 5.26, "neighbours": 2, "spins": "opposed", "J_meV": -4.3}, {"pair": "V–V", "distance_Å": 5.31, "neighbours": 2, "spins": "opposed", "J_meV": -2.0}]}, "structure": {"cell": {"a": 9.427, "b": 3.284, "c": 6.738, "beta": 133.1}, "sites": [["Nb", "2a", 0, 0, 0], ["V", "4i", 0.3917, 0, 0.6126], ["Al", "4i", 0.1826, 0, 0.7751]], "relaxed_in": "r²SCAN", "starting_structure": "a calculated one from the Alexandria database"}, "ground_state": {"method": "r²SCAN", "program": "dft", "energy_above_hull_meV_per_atom": 129, "magnetic_order": "antiferromagnetic", "kind_of_order_is_decided_in_this_method": false}, "notes_on_the_results": {"notes": ["The state that began with all its spins parallel has lost its moments, and lies 3.5 meV per spin above this order in r²SCAN, which is far less than parallel spins do in the model. So its spins don't follow the model, and none of these values can be relied on.", "In this calculation it is a metal.", "All of one atom's couplings add up to: V +51.2 meV. In such a sum each counts as positive where it favours this order. The model fades them out between 12 and 24 Å, and each sum is of the faded ones, though the chief couplings are given whole. In the model, parallel spins lie 64 meV per spin above this order, with the structure held.", "In the model this order is stable against every small turn, so no spiral, canting or other order lies lower.", "Moments this small change their size as they turn, which the model leaves out, so the temperatures may be wrong by a factor of two or more. Couplings that oppose this order cancel 45% of those that favour it. The Monte Carlo's figure is sensitive to errors in that share.", "The magnons are from linear spin-wave theory without anisotropy. The higher magnons would be broadened by the electrons' spin flips. The model holds these small moments at a fixed size, so its magnons may be far off.", "The response is on a k-mesh of 1,176 points, with a smearing of 0.1 eV.", "A metal's distant couplings converge slowly. In our test on 142 metals of up to 16 atoms, by the force theorem, a k-mesh 1.5 times as fine, with the couplings faded out by 36 Å, changed the mean-field temperature by a median 1%. It changed those stiffnesses and magnon speeds that we would give as values by a median 3%, and one in ten by over 14%, and it reversed the order's stability against small turns in 9 of the metals.", "The remaining notes are on the crystal's structure and ground state.", "The magnetic order is undecided, since the lowest states are too close to rank with confidence. Only some starts reach its moments, and DFT often gives such a metal moments that the real one lacks, so this one's may not be real."]}, "run_times": {"this_property": ["r²SCAN single point (5 atoms, 180 k-points, spin-polarised, light settings): 10 s on 4 vCPUs (AMD EPYC).", "r²SCAN single point with exchange couplings (5 atoms, 1,176 k-points, spin-polarised): 16 min on 8 vCPUs (Intel Xeon).", "UppASD, classical Heisenberg Monte Carlo temperature scan with the model's ground state and spin waves (2 spins and 1,504 couplings per cell, supercells of some thousands of spins): 5.6 min on 4 vCPUs (AMD EPYC).", "Together these used 2.5 vCPU-hours."]}}